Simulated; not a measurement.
{"material": "amorphous Sr₀.₆Ta₀.₄O₁.₆ on monolayer MoS₂", "family": "amorphous insulators on monolayer channels", "design": {"channel": "MoS2", "host": "Sr", "guest": "Ta", "share": 0.4, "nitrogen": 0}, "what": "one periodic stack of amorphous Sr₀.₆Ta₀.₄O₁.₆ and monolayer MoS₂, with two interfaces", "formula": "Mo12Sr24Ta16H8O68S24", "method": "A stack is periodic, with one perfect trigonal prismatic sheet of 12 formula units between the two faces of a film of the insulator. The film was melted and quenched alone by the learned potential PET-MAD, with every mass set to 25 u, and four hydrogens on each face, which extra anions balance (two H₂O in an oxide). Restraints kept it within 21 Å, the anions apart, and each hydrogen on an anion near its face. That potential, with D3's dispersion, laid the sheet on the film and set the stack's height. Then r²SCAN+rVV10 relaxed its atoms for up to about eight steps at Γ, and r²SCAN at one other k-point lined up the sheet and the film's middle by the potentials at their atoms. The insulator's edges are medians over 6 cells of the glass alone, which PET-MAD quenched and r²SCAN relaxed. They are from PBE0 with 1/ε∞ of exact exchange, in one snapshot of PET-MAD's zero-point and 300 K vibrations. The sheet is cut from the 2H crystal, as r²SCAN+rVV10 relaxes that. Its edges are the free sheet's in HSE06, each moved as spin–orbit coupling moves r²SCAN's. The code is our DFT code, but for the crystal, the spin–orbit shifts and the glass's ε∞, which are VASP's.", "check_against_measurements": {"summary": "This method failed its check, against 20 barriers for holes by photoemission on MoS₂ and WS₂ of one or more layers. A change of insulator was 1.31 eV off (root mean square), where 0.5 was allowed and predicting no change gives 1.28. The values were 1.0 eV off, and the worst, one each of TiO₂ and ZnO, 2.5 eV. Three changes of channel on silica were 0.95 eV off, against 0.57. Six conduction edges by internal photoemission were from 0.4 eV too low to 1.4 eV too high. These figures are from before hydrogen was tethered to the anions in the melt. The channel's gap, which the barrier for electrons subtracts, is unchecked, as are the density, the permittivity and the bonds.", "properties": {}}, "caveats": ["The barriers rest on the dipoles of the film's faces, which the potential and the assumed amount of hydrogen set, and the standard errors leave that out. The potential feels no long-range field, and nothing keeps a film unpolarised. So a stack's barriers are for the film's middle, between faces whose own can differ by 2 eV. An insulator that is grown on a sheet may meet it quite differently, and its screening of the sheet's gap isn't included.", "A stack has a gap if r²SCAN gives it over 0.3 eV at its one k-point. The others are averaged in, and the mean is unsound if they are the majority.", "By our own rule, a cell is partly crystallised if its cations' strongest Bragg peak is over half a perfect crystal's. Glassy ones have 0.15 to 0.4 of it, and some lie between.", "The hybrid's gaps of these glasses can miss those of real films by about 2 eV either way. Silica's is 9.9 eV against a measured 8.9 (Afanas'ev and Stesmans, 2000).", "The quick quench leaves defects in some films, such as molecules of water, or silicon with under four anions."], "this_stack": {"electron_barrier_ev": 3.093, "hole_barrier_ev": 0.978, "r2scan_gap_at_one_k_point_ev": 1.374}, "mean_of_all_stacks": {"electron_barrier_ev": 3.399, "hole_barrier_ev": 0.674, "percent_with_a_gap": 100.0}, "partly_crystallised": false, "strongest_bragg_peak_of_the_cations": 0.331, "closest_pair_across_without_hydrogen": {"atoms": "S–O", "angstrom": 3.0}, "hydrogens_on_no_anion": 0, "oxygens_with_two_or_more_hydrogens": 2, "quench_ps": 15.3, "structure_from_learned_potential": {"lattice_angstrom": [[11.0, 0.0, 0.0], [-5.5, 9.526, 0.0], [0.0, 0.0, 26.224]], "sites_fractional": [["Mo", 0.1847, 0.6823, 0.0566], ["S", 0.8501, 0.3484, 0.9982], ["S", 0.8506, 0.3485, 0.117], ["Mo", 0.3505, 0.0148, 0.0574], ["S", 0.0164, 0.6813, 0.9978], ["S", 0.0188, 0.6817, 0.1162], ["Mo", 0.1839, 0.1815, 0.0577], ["S", 0.85, 0.8483, 0.9979], ["S", 0.85, 0.8491, 0.1167], ["Mo", 0.3515, 0.5165, 0.0565], ["S", 0.0177, 0.182, 0.9984], ["S", 0.0171, 0.1824, 0.117], ["Mo", 0.5159, 0.8478, 0.0569], ["S", 0.1836, 0.5148, 0.9974], ["S", 0.1855, 0.5165, 0.1158], ["Mo", 0.5176, 0.3481, 0.0578], ["S", 0.184, 0.0152, 0.9983], ["S", 0.1836, 0.0145, 0.1166], ["Mo", 0.6838, 0.6825, 0.0573], ["S", 0.351, 0.3479, 0.9982], ["S", 0.3511, 0.3509, 0.1161], ["Mo", 0.8506, 0.0151, 0.0572], ["S", 0.5181, 0.6831, 0.9977], ["S", 0.5166, 0.6821, 0.1164], ["Mo", 0.6834, 0.1831, 0.0574], ["S", 0.3509, 0.8496, 0.9977], ["S", 0.35, 0.8482, 0.1164], ["Mo", 0.8518, 0.5145, 0.0578], ["S", 0.5169, 0.1818, 0.9984], ["S", 0.5163, 0.1815, 0.1171], ["Mo", 0.0169, 0.848, 0.0572], ["S", 0.6866, 0.5151, 0.9996], ["S", 0.6851, 0.5166, 0.1166], ["Mo", 0.0166, 0.3487, 0.0574], ["S", 0.6837, 0.0159, 0.9982], ["S", 0.6828, 0.0155, 0.1151], ["O", 0.4124, 0.3628, 0.7231], ["Sr", 0.2392, 0.5273, 0.6656], ["O", 0.3499, 0.3304, 0.3107], ["O", 0.0043, 0.8113, 0.2257], ["O", 0.2108, 0.0062, 0.3751], ["Ta", 0.9983, 0.6071, 0.6009], ["O", 0.4248, 0.8784, 0.8605], ["O", 0.0182, 0.6045, 0.8327], ["Sr", 0.2116, 0.8872, 0.5154], ["Sr", 0.8402, 0.2692, 0.6701], ["O", 0.3263, 0.2424, 0.6317], ["O", 0.3974, 0.7331, 0.2563], ["Ta", 0.6339, 0.8556, 0.6913], ["O", 0.8374, 0.9343, 0.7308], ["Ta", 0.4021, 0.2696, 0.2545], ["Sr", 0.4036, 0.6865, 0.8087], ["O", 0.2428, 0.2004, 0.2175], ["O", 0.4014, 0.5356, 0.5752], ["O", 0.1903, 0.4738, 0.4996], ["O", 0.939, 0.9058, 0.8311], ["O", 0.8093, 0.094, 0.8208], ["O", 0.71, 0.714, 0.2568], ["Sr", 0.5963, 0.95, 0.5736], ["O", 0.597, 0.3488, 0.564], ["O", 0.7165, 0.0077, 0.2307], ["Sr", 0.9754, 0.9895, 0.3815], ["O", 0.11, 0.4842, 0.2291], ["Sr", 0.4929, 0.6005, 0.3158], ["Ta", 0.212, 0.6185, 0.2755], ["O", 0.3451, 0.8315, 0.3589], ["Ta", 0.1638, 0.8204, 0.3701], ["O", 0.3971, 0.1588, 0.8191], ["O", 0.8528, 0.3954, 0.3166], ["O", 0.7245, 0.0169, 0.6522], ["O", 0.0992, 0.2638, 0.6854], ["O", 0.6106, 0.4325, 0.7973], ["O", 0.0074, 0.9029, 0.4824], ["Sr", 0.4529, 0.2068, 0.378], ["O", 0.5828, 0.5388, 0.8985], ["O", 0.9614, 0.9949, 0.2845], ["O", 0.96, 0.7554, 0.3674], ["Sr", 0.5131, 0.9721, 0.2931], ["O", 0.6266, 0.3547, 0.4516], ["Sr", 0.2019, 0.544, 0.4114], ["O", 0.2279, 0.6733, 0.5868], ["O", 0.9585, 0.5838, 0.5308], ["Sr", 0.8542, 0.6078, 0.2922], ["Ta", 0.2267, 0.2072, 0.7004], ["O", 0.6158, 0.5082, 0.3712], ["O", 0.1434, 0.7327, 0.4337], ["O", 0.6706, 0.6203, 0.4819], ["Ta", 0.0533, 0.6082, 0.7513], ["Sr", 0.6613, 0.607, 0.5752], ["O", 0.3746, 0.3499, 0.4505], ["O", 0.7968, 0.9735, 0.4493], ["O", 0.9168, 0.6747, 0.7492], ["O", 0.9088, 0.4045, 0.7472], ["Ta", 0.5443, 0.2074, 0.4979], ["O", 0.4547, 0.7756, 0.6615], ["O", 0.1919, 0.5365, 0.7579], ["Sr", 0.1636, 0.9577, 0.7977], ["O", 0.9568, 0.2043, 0.3502], ["Ta", 0.7958, 0.9226, 0.8006], ["Ta", 0.7726, 0.8975, 0.2716], ["O", 0.4434, 0.0561, 0.4543], ["Ta", 0.4796, 0.2145, 0.6126], ["O", 0.7658, 0.8609, 0.5589], ["Sr", 0.2546, 0.2832, 0.5335], ["O", 0.6528, 0.7452, 0.8188], ["O", 0.2291, 0.5045, 0.3235], ["O", 0.4339, 0.7852, 0.5059], ["O", 0.6521, 0.1342, 0.3696], ["O", 0.1712, 0.0165, 0.6995], ["O", 0.368, 0.145, 0.5365], ["O", 0.4614, 0.6309, 0.4104], ["O", 0.604, 0.2713, 0.667], ["O", 0.8322, 0.5831, 0.63], ["O", 0.6699, 0.7088, 0.6722], ["Sr", 0.8746, 0.6011, 0.4457], ["O", 0.6781, 0.8804, 0.331], ["Sr", 0.0445, 0.3058, 0.7905], ["Sr", 0.9283, 0.3363, 0.5181], ["O", 0.4457, 0.0321, 0.6084], ["Ta", 0.5354, 0.5181, 0.4328], ["O", 0.4417, 0.1389, 0.2809], ["O", 0.083, 0.6272, 0.6775], ["O", 0.1971, 0.1991, 0.7736], ["O", 0.5753, 0.4355, 0.2335], ["O", 0.3615, 0.436, 0.8366], ["O", 0.114, 0.7066, 0.3033], ["O", 0.6757, 0.1601, 0.5219], ["Ta", 0.3169, 0.6199, 0.5401], ["Sr", 0.8004, 0.6356, 0.8407], ["Sr", 0.2825, 0.8658, 0.6692], ["O", 0.0927, 0.811, 0.603], ["O", 0.9272, 0.3936, 0.4246], ["Ta", 0.8893, 0.9646, 0.5068], ["Ta", 0.4153, 0.3301, 0.7977], ["O", 0.9901, 0.4238, 0.6061], ["Sr", 0.6863, 0.498, 0.7101], ["Sr", 0.5763, 0.0792, 0.812], ["Sr", 0.9357, 0.8259, 0.6725], ["O", 0.5835, 0.8957, 0.7566], ["Ta", 0.8419, 0.2773, 0.3671], ["O", 0.9999, 0.1501, 0.5282], ["O", 0.2184, 0.7946, 0.7595], ["Sr", 0.0975, 0.2713, 0.2708], ["Sr", 0.5498, 0.9053, 0.4222], ["H", 0.7072, 0.0131, 0.1937], ["H", 0.0308, 0.9032, 0.2397], ["H", 0.6001, 0.5193, 0.2143], ["H", 0.0512, 0.8272, 0.1934], ["H", 0.413, 0.8804, 0.8967], ["H", 0.5498, 0.475, 0.9269], ["H", 0.4983, 0.5098, 0.877], ["H", 0.0978, 0.6401, 0.855]]}, "structure_after_r2scan": {"lattice_angstrom": [[11.0, 0.0, 0.0], [-5.5, 9.526, 0.0], [0.0, 0.0, 26.224]], "sites_fractional": [["Mo", 0.2401, 0.7279, 0.0566], ["S", 0.9069, 0.3958, 0.9972], ["S", 0.9061, 0.3939, 0.1166], ["Mo", 0.4058, 0.0612, 0.0564], ["S", 0.0726, 0.7276, 0.9974], ["S", 0.0745, 0.7283, 0.1162], ["Mo", 0.2388, 0.2271, 0.0574], ["S", 0.9064, 0.8945, 0.9968], ["S", 0.9058, 0.8958, 0.1161], ["Mo", 0.4064, 0.5618, 0.0565], ["S", 0.0739, 0.2287, 0.9971], ["S", 0.0721, 0.2279, 0.1166], ["Mo", 0.5724, 0.894, 0.0562], ["S", 0.2396, 0.5613, 0.9969], ["S", 0.2402, 0.5616, 0.1163], ["Mo", 0.5728, 0.3951, 0.057], ["S", 0.2387, 0.0612, 0.9972], ["S", 0.2394, 0.0601, 0.1164], ["Mo", 0.7396, 0.7286, 0.0566], ["S", 0.4043, 0.393, 0.998], ["S", 0.4059, 0.3952, 0.1164], ["Mo", 0.9069, 0.0619, 0.056], ["S", 0.5729, 0.7277, 0.9967], ["S", 0.5728, 0.7284, 0.1163], ["Mo", 0.7395, 0.2293, 0.0562], ["S", 0.4058, 0.8945, 0.9969], ["S", 0.4067, 0.895, 0.1162], ["Mo", 0.9067, 0.5612, 0.0574], ["S", 0.5724, 0.2288, 0.9969], ["S", 0.5724, 0.2279, 0.1163], ["Mo", 0.0727, 0.8946, 0.0568], ["S", 0.7415, 0.5618, 0.998], ["S", 0.7396, 0.5623, 0.1167], ["Mo", 0.0731, 0.3949, 0.0569], ["S", 0.7394, 0.0618, 0.9966], ["S", 0.7396, 0.062, 0.1145], ["O", 0.3943, 0.3563, 0.7234], ["Sr", 0.2268, 0.5155, 0.6672], ["O", 0.3356, 0.3196, 0.3086], ["O", 0.97, 0.7814, 0.2219], ["O", 0.1863, 0.9845, 0.3721], ["Ta", 0.9828, 0.5944, 0.6017], ["O", 0.4083, 0.8761, 0.8605], ["O", 0.001, 0.5868, 0.8337], ["Sr", 0.1893, 0.8695, 0.5146], ["Sr", 0.8266, 0.2549, 0.6721], ["O", 0.3104, 0.2293, 0.6327], ["O", 0.3811, 0.7176, 0.2556], ["Ta", 0.6206, 0.8457, 0.693], ["O", 0.8205, 0.9224, 0.7325], ["Ta", 0.3907, 0.2606, 0.2527], ["Sr", 0.3858, 0.6821, 0.809], ["O", 0.2347, 0.201, 0.2142], ["O", 0.385, 0.522, 0.5751], ["O", 0.1684, 0.4562, 0.501], ["O", 0.9225, 0.8977, 0.8311], ["O", 0.7951, 0.0871, 0.8239], ["O", 0.6853, 0.694, 0.255], ["Sr", 0.5752, 0.9322, 0.5744], ["O", 0.5793, 0.3316, 0.5629], ["O", 0.6967, 0.9956, 0.2306], ["Sr", 0.9463, 0.9611, 0.3808], ["O", 0.1016, 0.4706, 0.2272], ["Sr", 0.473, 0.5885, 0.3182], ["Ta", 0.1957, 0.6044, 0.2747], ["O", 0.3218, 0.8078, 0.3555], ["Ta", 0.1407, 0.7993, 0.367], ["O", 0.3839, 0.1541, 0.8211], ["O", 0.8422, 0.3747, 0.3153], ["O", 0.7072, 0.0036, 0.6521], ["O", 0.0809, 0.2511, 0.6862], ["O", 0.5947, 0.4248, 0.7962], ["O", 0.9852, 0.8856, 0.4802], ["Sr", 0.4277, 0.1873, 0.3777], ["O", 0.5797, 0.5238, 0.9014], ["O", 0.938, 0.9694, 0.2823], ["O", 0.937, 0.7301, 0.3657], ["Sr", 0.4941, 0.9578, 0.2924], ["O", 0.6034, 0.3382, 0.4513], ["Sr", 0.1831, 0.5255, 0.4127], ["O", 0.2101, 0.6552, 0.5891], ["O", 0.9473, 0.5747, 0.531], ["Sr", 0.8261, 0.5792, 0.292], ["Ta", 0.2103, 0.1971, 0.7014], ["O", 0.5965, 0.4913, 0.3703], ["O", 0.1232, 0.7139, 0.431], ["O", 0.6538, 0.604, 0.4814], ["Ta", 0.0366, 0.5952, 0.7519], ["Sr", 0.6442, 0.5921, 0.5749], ["O", 0.3536, 0.3334, 0.4505], ["O", 0.7746, 0.9572, 0.4483], ["O", 0.9005, 0.6622, 0.7486], ["O", 0.8919, 0.3919, 0.7493], ["Ta", 0.5225, 0.19, 0.4977], ["O", 0.4382, 0.7633, 0.6654], ["O", 0.1761, 0.5246, 0.7585], ["Sr", 0.1502, 0.951, 0.7987], ["O", 0.9366, 0.1809, 0.3506], ["Ta", 0.7767, 0.9146, 0.8024], ["Ta", 0.7493, 0.8782, 0.2697], ["O", 0.4188, 0.0394, 0.4534], ["Ta", 0.4619, 0.1995, 0.6125], ["O", 0.7456, 0.8452, 0.5578], ["Sr", 0.2348, 0.2677, 0.5344], ["O", 0.6353, 0.7383, 0.823], ["O", 0.2084, 0.4894, 0.3237], ["O", 0.4096, 0.7696, 0.5062], ["O", 0.6314, 0.1172, 0.3685], ["O", 0.1574, 0.0066, 0.7016], ["O", 0.3477, 0.1282, 0.5369], ["O", 0.444, 0.613, 0.4114], ["O", 0.5866, 0.2581, 0.6669], ["O", 0.8163, 0.5721, 0.6298], ["O", 0.6549, 0.6986, 0.6728], ["Sr", 0.8575, 0.5831, 0.4462], ["O", 0.6591, 0.8622, 0.3296], ["Sr", 0.0286, 0.2963, 0.7931], ["Sr", 0.907, 0.319, 0.5191], ["O", 0.4277, 0.017, 0.609], ["Ta", 0.5183, 0.4987, 0.433], ["O", 0.4193, 0.1223, 0.279], ["O", 0.0669, 0.6128, 0.6784], ["O", 0.1832, 0.1921, 0.775], ["O", 0.5705, 0.4208, 0.2323], ["O", 0.3528, 0.4315, 0.8392], ["O", 0.0932, 0.6931, 0.2983], ["O", 0.6528, 0.1388, 0.5198], ["Ta", 0.2966, 0.6035, 0.5409], ["Sr", 0.7878, 0.628, 0.837], ["Sr", 0.2662, 0.8535, 0.671], ["O", 0.0786, 0.7985, 0.6042], ["O", 0.9055, 0.3729, 0.4245], ["Ta", 0.8681, 0.9482, 0.5055], ["Ta", 0.3989, 0.3235, 0.7984], ["O", 0.9672, 0.4081, 0.6064], ["Sr", 0.6689, 0.4859, 0.7091], ["Sr", 0.5649, 0.0777, 0.8126], ["Sr", 0.9209, 0.8165, 0.6729], ["O", 0.574, 0.8919, 0.7586], ["Ta", 0.8234, 0.2565, 0.367], ["O", 0.9796, 0.1329, 0.5274], ["O", 0.2008, 0.7814, 0.7617], ["Sr", 0.084, 0.2574, 0.2724], ["Sr", 0.5275, 0.89, 0.4235], ["H", 0.704, 0.0182, 0.1945], ["H", 0.9914, 0.8658, 0.2416], ["H", 0.5971, 0.5158, 0.222], ["H", 0.0588, 0.7953, 0.2101], ["H", 0.4028, 0.8813, 0.897], ["H", 0.5484, 0.4344, 0.9175], ["H", 0.4981, 0.5061, 0.8798], ["H", 0.0853, 0.6425, 0.8532]]}, "definitions": "The barrier for holes is the channel's valence edge less the insulator's, and that for electrons is the insulator's conduction edge less the channel's. By our own rule, the glass's valence edge passes over one filled level for every 20 anions, which in oxides usually puts it 0.2 to 0.7 eV under the highest, and with nitrogen can put it further. Its conduction edge passes over up to as many empty levels that are spread over fewer than ten atoms.", "run_times": ["r²SCAN and HSE06 on the channel in our DFT code, 2 runs (3 to 12 atoms): 8 to 30 s each on 16 vCPUs (AMD EPYC, Intel Xeon).", "melt, quench and vibrations of the glass with PET-MAD, 6 runs (104 atoms): 2,223 to 2,954 s each on 4 vCPUs (AMD EPYC).", "r²SCAN relaxation of the glass in our DFT code, 6 runs (104 atoms): 167 to 684 s each on 16 vCPUs (AMD EPYC).", "levels of the glass in our DFT code, once with HSE06 and twice with dielectric-dependent PBE0, 6 runs (104 atoms): 292 to 450 s each on 16 vCPUs (AMD EPYC).", "melt and quench of the film with PET-MAD, 16 runs (116 atoms): 788 to 2,060 s each on 4 vCPUs (AMD EPYC, Intel Xeon).", "relaxation of the sheet on the film with PET-MAD and D3, 16 runs (152 atoms): 304 to 1,054 s each on 4 vCPUs (AMD EPYC, Intel Xeon).", "r²SCAN+rVV10 relaxation of the stack in our DFT code, 16 runs (152 atoms): 74 to 151 s each on 16 vCPUs (AMD EPYC, Intel Xeon)."]}